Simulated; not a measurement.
{"formula": "CuTa2O6", "space_group": "Pmmm", "property": "band gap", "method": {"name": "HSE06, without phonons or spin–orbit coupling, but for the values that name the coupling", "program": "dft", "known_error": "In our tests on nine magnetic oxides of copper, HSE06's gap was always wider than the measured one, by 1.4 eV on average."}, "notes": ["The least direct gap is taken within one spin.", "Excitations within a partly filled d shell can absorb light far below this gap.", "That is with the moments along c, and is only an estimate, since a magnet's band edges may be other states in the two methods.", "Coordinates of k are in the reciprocal axes of the conventional cell.", "The remaining notes are on the crystal's structure and ground state.", "r²SCAN can choose the wrong magnetic order, or give one to a crystal that really has none."], "structure": {"cell": {"a": 7.494, "b": 7.509, "c": 7.553}, "sites": [["Cu", "1a", 0, 0, 0], ["Cu", "1b", 0.5, 0, 0], ["Cu", "1c", 0, 0, 0.5], ["Cu", "1h", 0.5, 0.5, 0.5], ["Ta", "8A", 0.2487, 0.255, 0.2501], ["O", "4u", 0, 0.2989, 0.2952], ["O", "4v", 0.5, 0.1811, 0.1875], ["O", "4w", 0.1929, 0, 0.322], ["O", "4x", 0.2966, 0.5, 0.1942], ["O", "4y", 0.186, 0.1843, 0], ["O", "4z", 0.321, 0.3091, 0.5]], "relaxed_in": "r²SCAN", "starting_structure": "a calculated one from the Materials Project"}, "values": {"band_gap_eV": 3.22, "gap_type": "between opposite spins", "valence_top_at": "zone-boundary point k = (0.5, 0.5, 0.5)", "conduction_bottom_at": "zone-boundary point k = (0, 0, 0.5)", "least_direct_gap_eV": 3.37, "least_direct_gap_at": "zone-boundary point k = (0, 0, 0.5)", "band_gap_with_spin_orbit_eV": 3.22, "sizes_of_the_largest_moments_within_atomic_spheres_μB": {"Cu": 0.75}}, "measured": ["Measured on CuTa2O6 (phase not stated): band gap 2.4 eV.", "Measured on CuTa2O6 (phase not stated): band gap 2.4 eV (approximate)."], "ground_state": {"method": "r²SCAN", "program": "dft", "energy_above_hull_meV_per_atom": 6, "band_gap_eV": 1.09, "band_gap_with_spin_orbit_eV": 1.09, "magnetic_order": "ferrimagnetic"}, "notes_on_the_results": {"notes": ["The valence top is in the majority spin, and the conduction bottom in the other.", "Spin–orbit coupling doesn't change the gap in r²SCAN on this structure, and so is taken not to change HSE06's."]}, "run_times": {"this_property": ["HSE06 single point with band energies (36 atoms, 3×3×3 k-mesh, bands at 7 k-points, spin-polarised): 70 s on 32 vCPUs (AMD EPYC)."]}}